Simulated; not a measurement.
{"title": "an adsorbed RuO₂ taking Cl from the terrace, and leaving as RuO₂Cl, on Ru(0001) with 4 Cl on the cell's terrace", "sort": "a metal adatom's uptake of a ligand, and its desorption", "process": "chemical etching, by neutral molecules or atoms in a vacuum, with no ions, light or solvent", "equation": "*RuO₂ + *Cl → RuO₂Cl(g)", "notation": "A star marks an atom or group that is bound to the metal, and (g) one molecule in the gas. The adatom is written with every ligand that touches it, whether or not that also touches the terrace.", "surface": "Ru(0001), with one Ru adatom as *RuO₂, and 4 further Cl on the terrace in each cell (4.0 per nm²). A learned potential relaxed 240 arrangements, and DFT 3 of the lowest that have just those ligands on the adatom, a further Cl near it and a whole terrace. The lowest that kept those ligands and the terrace in DFT is used, and another form may be lower.", "series": [{"series": "A metal's adatom takes a ligand from the terrace and desorbs (the element that it takes: Cl; the atoms of that element that it already has: 0; its other ligands, which are O atoms: 2; the atoms of that element on the cell's terrace: 4)", "what_changes": "the metal and its face", "here": "Ru on Ru(0001)"}, {"series": "A metal's adatom takes a ligand from the terrace and desorbs (the metal and its face: Ru on Ru(0001); the atoms of that element that it already has: 0; its other ligands, which are O atoms: 2; the atoms of that element on the cell's terrace: 4)", "what_changes": "the element that it takes", "here": "Cl"}, {"series": "A metal's adatom takes a ligand from the terrace and desorbs (the metal and its face: Ru on Ru(0001); the element that it takes: Cl; its other ligands, which are O atoms: 2; the atoms of that element on the cell's terrace: 4)", "what_changes": "the atoms of that element that it already has", "here": 0}, {"series": "A metal's adatom takes a ligand from the terrace and desorbs (the metal and its face: Ru on Ru(0001); the element that it takes: Cl; the atoms of that element that it already has: 0; the atoms of that element on the cell's terrace: 4)", "what_changes": "its other ligands, which are O atoms", "here": 2}, {"series": "A metal's adatom takes a ligand from the terrace and desorbs (the metal and its face: Ru on Ru(0001); the element that it takes: Cl; the atoms of that element that it already has: 0; its other ligands, which are O atoms: 2)", "what_changes": "the atoms of that element on the cell's terrace", "here": 4}], "method": {"slab": "The slab was cut from the bulk crystal, with 4 atomic layers. The lowest 2 are held at the bulk's places. For this record DFT relaxed all but the 32 held atoms of the slab's 71 (Ru₆₅O₂Cl₄), in a periodic cell of 10.79 by 10.79 Å at 120° (1.01 nm²) that is 22.5 Å high.", "dft": "Plane-wave PAW DFT, with a cutoff of 540 eV (around which the plane waves fade out), a 3×3 mesh of k-points shifted from Γ by 0.5 and 0.5 of a step, Gaussian smearing of 0.2 eV and a dipole correction. Each gas is one molecule in a box, at the same cutoff. Structures were converged on r²SCAN+rVV10's own forces, to 0.03 eV/Å unless a doubt says otherwise, by our optimiser, in which a learned potential only chooses the next point. Each energy is then a single point with a search for lower electronic states, magnetic ones included. The values in rev-vdW-DF2 and RPBE are such single points on r²SCAN+rVV10's structures, and not those methods' own minima or saddles. RPBE has no dispersion term, so can put a state that dispersion binds, as it does a large adsorbed molecule, far too high.", "search": "Paths were searched with the potential PET-MAD (PET-MAD-S 1.6, learned from r²SCAN without spin), with D3(BJ) added. From 4 choices of reacting atoms it relaxed 386 poses with the bonds half made, tried to climb from 18 of them to saddles, and drove the bonds from 40 other starts, and found 48 paths, repeats included. The choices were of these sorts: with Cl pulled along the terrace; with Cl pulled off the terrace. 4 of the lowest paths were then tried in DFT. The record gives the lowest, preferring those without side reactions. Each saddle has a negative curvature in DFT, and was followed down on both sides. A lower path, or another reaction altogether, may exist. Beside those counts, a second search from 51 new starts, with another learned potential, offered DFT three further paths. The path that is given came from it. A further search with the first potential set a terrace's Cl down all around the group, and pulled it in from 8 places where it came to rest. That gave no path, or none that looked clearly better, for DFT to follow. The path leaves out a move of over 1 Å on the terrace. So a learned potential tried 266 hops, turns and uptakes, in search of a whole route, with any minima that the terrace's symmetry or an exchange of like atoms relates taken as one. DFT sized 1 route, by a few steps of relaxation at new minima, and across the proposed modes of new saddles.", "zero_point_terms": "They are harmonic, from the vibrations of 8 atoms at and around the reacting bonds, with all the others held.", "warnings": "The optimiser's points go through the program's interface for dynamics, which can warn of a trajectory's energy whenever the search jumps to an unrelated structure. A real change of electronic state at a given structure shows against its single point, and is then listed as a doubt."}, "known_errors": ["This sort of step hasn't been checked against measurements. In a related check of 14 measured bonds of H, O, Cl and I atoms to metals, r²SCAN+rVV10 overbound by a mean 12% (28% in the four with a halogen), where RPBE erred by 5%.", "In 25 such steps whose site and path were searched again, from other seeds and harder, the barrier moved by a mean 0.09 eV (16%). It fell by 0.1 to 0.2 eV in four, and rose by 0.1 to 0.5 eV in six. ", "Energies are electronic ones, extrapolated to no smearing, with no zero-point, thermal or entropy terms and no spin–orbit coupling. They hold for this slab and coverage, and the slab's size wasn't varied for this case.", "The adatom stands for one that a step edge, an ion or earlier etching has supplied, and the cost of making it isn't included. Real metals often etch through a thicker reacted layer, or as dimers and trimers, which weren't calculated."], "doubts": ["The leaving molecule has an open shell, for which semilocal DFT without spin–orbit coupling is less sure. That bears only on the energies to the gas.", "Some of these results are doubtful; see the notes after them."], "reacting_bonds": {"mechanism_searched": "The adatom binds one more Cl, which may also stay bound to the terrace. The path ends at the adsorbed RuO₂Cl, if that has a minimum, and the desorption is then given only as an energy.", "bonds_to_form": ["Ru65–Cl68"], "bonds_free_to_break_or_stay": ["Ru64–Cl68", "Ru60–Cl68"]}, "outcome": "One saddle was found on the path. The step's largest rise is from the surface before the step to the products apart. The barrier counts from before a move of 1.0 Å to the path's start, whose own saddle wasn't located. At the path's end the new ligand is clear of the terrace.", "values": [{"quantity": "barrier", "definition": "The energy of the saddle less that of the surface before the step. The path itself starts 0.18 eV above the latter, and no saddle between those two was converged.", "eV": {"r²SCAN+rVV10": 0.66, "rev-vdW-DF2": 0.64, "RPBE": 0.43}, "agreement": "The slab's 2 methods with dispersion span 0.02 eV, or 3% of r²SCAN+rVV10's value.", "zero_point_term_to_add_eV": {"r²SCAN+rVV10": -0.01}}, {"quantity": "reverse barrier", "definition": "The energy of the saddle less that of the path's end.", "eV": {"r²SCAN+rVV10": 0.05, "rev-vdW-DF2": 0.07, "RPBE": 0.17}, "agreement": "The slab's 2 methods with dispersion span 0.02 eV.", "zero_point_term_to_add_eV": {"r²SCAN+rVV10": -0.01}}, {"quantity": "largest rise", "definition": "Each method's own largest rise from one state to a later one, between the reactants and the products, among the states that it calculated. In r²SCAN+rVV10 it's from the surface before the step to the products apart.", "eV": {"r²SCAN+rVV10": 5.36, "rev-vdW-DF2": 4.89, "RPBE": 3.04}, "agreement": "The slab's 2 methods with dispersion span 0.47 eV, or 9% of r²SCAN+rVV10's value.", "zero_point_term_to_add_eV": {"r²SCAN+rVV10": -0.03}}, {"quantity": "reaction energy", "definition": "The energy of the products apart less that of the surface before the step. It's negative where the step releases energy. The surface after is the lowest of 3 relaxed forms.", "eV": {"r²SCAN+rVV10": 5.36, "rev-vdW-DF2": 4.89, "RPBE": 3.04}, "agreement": "The slab's 2 methods with dispersion agree on the sign, and span 0.47 eV, or 9% of r²SCAN+rVV10's value. RPBE, without dispersion, has the same sign as r²SCAN+rVV10.", "zero_point_term_to_add_eV": {"r²SCAN+rVV10": -0.03}}, {"quantity": "reaction energy before anything leaves", "definition": "The energy of the path's end less that of the surface before the step. The path's end may not be the adsorbed product's lowest form.", "eV": {"r²SCAN+rVV10": 0.6, "rev-vdW-DF2": 0.57, "RPBE": 0.26}, "agreement": "The slab's 2 methods with dispersion agree on the sign, and span 0.03 eV, or 5% of r²SCAN+rVV10's value. RPBE, without dispersion, has the same sign as r²SCAN+rVV10.", "zero_point_term_to_add_eV": {"r²SCAN+rVV10": 0.0}}, {"quantity": "desorption energy of what leaves", "definition": "The energy of the products apart less that of the path's end. It includes the surface's relaxation afterwards, and no barrier to it was searched for. The path's end may not be the adsorbed product's lowest form.", "eV": {"r²SCAN+rVV10": 4.76, "rev-vdW-DF2": 4.32, "RPBE": 2.78}, "agreement": "The slab's 2 methods with dispersion agree on the sign, and span 0.44 eV, or 9% of r²SCAN+rVV10's value. RPBE, without dispersion, has the same sign as r²SCAN+rVV10.", "zero_point_term_to_add_eV": {"r²SCAN+rVV10": -0.02}}, {"quantity": "reaction energy to the lowest adsorbed product found", "definition": "The energy of the lowest adsorbed product of a separate search, to which no path was calculated, less that of the surface before the step. In it the adatom is on 3 terrace atoms, and has O at 2.03 Å (on 2 terrace atoms), O at 2.03 Å (on 2 terrace atoms) and Cl at 2.25 Å (clear of the terrace).", "eV": {"r²SCAN+rVV10": 0.46, "rev-vdW-DF2": 0.43, "RPBE": 0.19}, "agreement": "The slab's 2 methods with dispersion agree on the sign, and span 0.03 eV, or 7% of r²SCAN+rVV10's value. RPBE, without dispersion, has the same sign as r²SCAN+rVV10."}, {"quantity": "desorption energy from the lowest adsorbed product found", "definition": "The energy of the products apart less that of this adsorbed product. No barrier to it was searched for.", "eV": {"r²SCAN+rVV10": 4.9, "rev-vdW-DF2": 4.47, "RPBE": 2.85}, "agreement": "The slab's 2 methods with dispersion agree on the sign, and span 0.43 eV, or 9% of r²SCAN+rVV10's value. RPBE, without dispersion, has the same sign as r²SCAN+rVV10."}], "rate_constants": {"about": "log₁₀ of rates in s⁻¹ over one saddle at one site, by harmonic transition-state theory. Each takes its method's energies, and r²SCAN+rVV10's quantum vibrations of the atoms that the zero-point terms cover, with those under 50 cm⁻¹ raised to that. The spread is that of the methods with dispersion. It isn't the whole error, since tunnelling, other paths, anharmonic motion and the other atoms' entropy are left out. None is given where a barrier is too low for the theory, or from a molecule that the method binds by under 3kT. They haven't been checked against measurements, and aren't rates of growth or etching.", "tables": [{"of": "From the surface before the step over the saddle. The products lie above this saddle, so the whole step can be far slower.", "rates": [{"celsius": 25, "log10_per_second": {"r²SCAN+rVV10": 1.9, "rev-vdW-DF2": 2.2, "RPBE": 5.7}, "spread_in_decades": 0.3}, {"celsius": 250, "log10_per_second": {"r²SCAN+rVV10": 6.7, "rev-vdW-DF2": 6.8, "RPBE": 8.8}, "spread_in_decades": 0.1}, {"celsius": 600, "log10_per_second": {"r²SCAN+rVV10": 9.2, "rev-vdW-DF2": 9.3, "RPBE": 10.5}, "spread_in_decades": 0.1}]}, {"of": "Backwards from the path's end over the saddle.", "rates": [{"celsius": 25, "log10_per_second": {"r²SCAN+rVV10": 11.3, "rev-vdW-DF2": 11.0, "RPBE": 9.3}, "spread_in_decades": 0.3}, {"celsius": 250, "log10_per_second": {"r²SCAN+rVV10": 11.7, "rev-vdW-DF2": 11.6, "RPBE": 10.6}, "spread_in_decades": 0.1}, {"celsius": 600, "log10_per_second": {"r²SCAN+rVV10": 11.9, "rev-vdW-DF2": 11.8, "RPBE": 11.2}, "spread_in_decades": 0.1}]}]}, "notes": ["In the surface after the step the other adsorbed Cl atoms are in the lowest arrangement that was relaxed for this record, so the energies to the gas include their rearranging."], "states": {"about": "All of these are r²SCAN+rVV10's, unless a key names another method. An atom's number is its place in the cell, and a bonded neighbour is any atom within about 1.3 times the sum of the covalent radii, which at a saddle can be a mere contact. Energies count from the surface before the step, with any arriving gas far away. An imaginary wavenumber is from DFT's curvature along a direction that the optimiser's model gave, so its size is a lower limit. Atoms' moments are Hirshfeld's. Where a molecule has no bound empty level, its LUMO is a state of its box. A d band's centre is taken from 10 eV below the Fermi level to 5 eV above. The dipole is the whole cell's, and is positive where its positive end is on top.", "in_order": [{"state": "the surface before the step", "is": "a minimum", "energy_eV": 0.0, "lengths_Å": {"Ru65–Cl68": 3.32, "Ru64–Cl68": 2.46, "Ru60–Cl68": 2.43}, "bonded_neighbours_Å": {"Ru60": "Cl68 2.43, 9 Ru at 2.54 to 2.73", "Ru64": "Cl68 2.46, 9 Ru at 2.56 to 2.77", "Ru65": "O66 1.85, O67 1.87, Ru58 2.31, Ru59 2.40, Ru54 2.77, Ru63 2.88", "Cl68": "Ru60 2.43, Ru64 2.46, Ru59 2.67"}, "bader_charges_e": {"Ru60": 0.11, "Ru64": 0.13, "Ru65": 0.82, "Cl68": -0.47}, "work_function_eV": 5.18, "d_band_centres_from_the_fermi_level_eV": {"Ru60": -1.91, "Ru64": -1.84, "Ru65": -2.05}, "dipole_e_Å": -0.04}, {"state": "the path's start", "is": "a minimum", "energy_eV": 0.18, "lengths_Å": {"Ru65–Cl68": 3.57, "Ru64–Cl68": 2.44, "Ru60–Cl68": 2.47}, "other_bonds_since_the_reactants": "Ru58–O67 formed"}, {"state": "the saddle", "is": "a saddle", "energy_eV": 0.66, "lengths_Å": {"Ru65–Cl68": 2.33, "Ru64–Cl68": 3.29, "Ru60–Cl68": 3.79}, "angles_deg": {"Ru64–Cl68–Ru65": 90, "Ru60–Cl68–Ru65": 83}, "imaginary_wavenumber_per_cm": 65, "bonded_neighbours_Å": {"Ru60": "9 Ru at 2.54 to 2.71", "Ru64": "9 Ru at 2.56 to 2.75", "Ru65": "O66 1.81, O67 1.95, Cl68 2.33, Ru59 2.36, Ru58 2.62, Ru54 2.72", "Cl68": "Ru65 2.33"}, "bader_charges_e": {"Ru60": 0.01, "Ru64": 0.05, "Ru65": 0.99, "Cl68": -0.51}, "work_function_eV": 5.4, "dipole_e_Å": -0.15, "other_bonds_since_the_reactants": "Ru58–O67 formed, and Ru59–Cl68 parted"}, {"state": "the path's end", "is": "a minimum", "energy_eV": 0.6, "lengths_Å": {"Ru65–Cl68": 2.25, "Ru64–Cl68": 4.16, "Ru60–Cl68": 4.49}, "bonded_neighbours_Å": {"Ru60": "9 Ru at 2.54 to 2.72", "Ru64": "9 Ru at 2.56 to 2.72", "Ru65": "O66 1.81, O67 1.95, Cl68 2.25, Ru59 2.36, Ru58 2.63, Ru54 2.76", "Cl68": "Ru65 2.25"}, "bader_charges_e": {"Ru60": 0.0, "Ru64": 0.01, "Ru65": 1.04, "Cl68": -0.47}, "work_function_eV": 5.58, "dipole_e_Å": -0.25, "other_bonds_since_the_reactants": "Ru58–O67 formed, and Ru59–Cl68 parted"}, {"state": "the surface after the step", "is": "a minimum", "bonded_neighbours_Å": {"Ru60": "Cl69 2.49, 9 Ru at 2.58 to 2.72", "Ru64": "Cl69 2.48, 9 Ru at 2.58 to 2.72"}, "bader_charges_e": {"Ru60": 0.08, "Ru64": 0.09}, "work_function_eV": 4.97, "dipole_e_Å": 0.09}, {"state": "the leaving gas", "is": "a molecule of RuO₂Cl", "lengths_Å": {"Ru65–Cl68": 2.19}, "bonded_neighbours_Å": {"Ru65": "O67 1.66, O66 1.66, Cl68 2.19", "Cl68": "Ru65 2.19"}, "bader_charges_e": {"Ru65": 1.65, "Cl68": -0.39}, "moments_muB": {"molecule": 1.0, "Ru65": 0.69, "Cl68": 0.18}, "homo_lumo_gap_eV": {"r²SCAN+rVV10": 1.36}}]}, "structures": {"about": "Positions in Å of the reacting groups and the atoms that hold them, with the vacuum along +z. The minima and saddles are r²SCAN+rVV10's. The slab is periodic in its plane, so two bonded atoms may be printed a cell apart.", "the path's start": "Ru54 2.58 3.07 12.42; Ru58 5.55 3.03 12.39; Ru59 4.00 5.57 12.29; Ru60 2.72 7.81 12.29; Ru63 6.71 5.41 12.39; Ru64 5.35 7.78 12.31; Ru65 4.15 4.11 14.09; O66 2.50 3.36 14.39; O67 6.13 4.18 13.99; Cl68 4.05 7.67 14.37", "the saddle": "Ru54 2.66 3.10 12.43; Ru58 5.48 3.06 12.41; Ru59 4.02 5.57 12.22; Ru60 2.70 7.80 12.28; Ru63 6.70 5.43 12.36; Ru64 5.35 7.75 12.32; Ru65 4.19 4.40 14.26; O66 2.85 3.19 14.40; O67 6.10 4.19 13.95; Cl68 4.63 6.46 15.26", "the path's end": "Ru54 2.67 3.10 12.39; Ru58 5.47 3.06 12.39; Ru59 4.02 5.59 12.29; Ru60 2.72 7.80 12.28; Ru63 6.69 5.44 12.38; Ru64 5.35 7.78 12.30; Ru65 4.21 4.36 14.30; O66 2.85 3.18 14.36; O67 6.12 4.16 13.94; Cl68 4.52 5.89 15.92"}, "notes_on_the_results": {"doubts": ["The single point of the path's start has a force of 0.27 eV/Å, where the run that made its structure had 0.02. That run had no spin, and the single point has moments."]}, "run_times": ["search for an adatom's site with the learned potential PET-MAD and D3(BJ), 2 runs (71 atoms): 624 to 748 s each on 16 vCPUs (AMD EPYC).", "r²SCAN+rVV10 relaxation, with the learned potential PET-MAD choosing the steps, 10 runs (67 to 71 atoms): 139 to 459 s each on 16 vCPUs (AMD EPYC, Intel Xeon).", "r²SCAN+rVV10 single point, with a search for lower electronic states, 13 runs (67 to 71 atoms): 537 to 2,330 s each on 16 vCPUs (AMD EPYC, Intel Xeon).", "r²SCAN+rVV10 relaxations of a molecule in the DFT code, from several shapes and spins (4 atoms): 1,563 s on 8 vCPUs (Intel Xeon).", "starts for a second search with the learned potential PET-MAD and D3(BJ), 2 runs (71 atoms): 150 to 301 s each on 8 vCPUs (AMD EPYC).", "searches for saddles and their ends with a learned potential, and not DFT, 7 runs (71 atoms): 11 to 83 s each on one shared H100.", "single points on a second search's paths with the learned potential PET-MAD and D3(BJ), 2 runs (71 atoms): 66 to 72 s each on 4 vCPUs (AMD EPYC, Intel Xeon).", "search for the step's paths with the learned potential PET-MAD and D3(BJ), 2 runs (71 atoms): 831 to 846 s each on 16 vCPUs (AMD EPYC).", "r²SCAN+rVV10 search for saddles and their ends in the DFT code, with the learned potential PET-MAD choosing the steps (71 atoms): 4,251 s on 16 vCPUs (AMD EPYC).", "relaxations with the learned potential PET-MAD and D3(BJ) (67 atoms): 364 s on 8 vCPUs (AMD EPYC).", "r²SCAN+rVV10 relaxation of a molecule in the DFT code, with the learned potential PET-MAD choosing the steps, 2 runs (4 atoms): 52 to 75 s each on 8 vCPUs (AMD EPYC).", "r²SCAN+rVV10 single point of a molecule in the DFT code, with a search for lower electronic states, 2 runs (4 atoms): 43 to 54 s each on 8 vCPUs (AMD EPYC).", "rev-vdW-DF2 single point of a molecule in the DFT code, with a search for lower electronic states (4 atoms): 47 s on 8 vCPUs (AMD EPYC).", "RPBE single point of a molecule in the DFT code, with a search for lower electronic states (4 atoms): 19 s on 8 vCPUs (AMD EPYC).", "rev-vdW-DF2 single point, with a search for lower electronic states, 2 runs (71 atoms): 359 to 497 s each on 16 vCPUs (AMD EPYC, Intel Xeon).", "RPBE single point, with a search for lower electronic states, 2 runs (71 atoms): 228 to 370 s each on 16 vCPUs (AMD EPYC).", "rev-vdW-DF2 single points on 3 structures in the DFT code, with a search for lower electronic states (71 atoms): 856 s on 16 vCPUs (AMD EPYC).", "RPBE single points on 3 structures in the DFT code, with a search for lower electronic states (71 atoms): 657 s on 16 vCPUs (AMD EPYC).", "r²SCAN+rVV10 force constants by finite differences in the DFT code, 4 runs (67 to 71 atoms): 777 to 3,784 s each on 16 vCPUs (AMD EPYC, Intel Xeon, Intel Xeon 6975P-C).", "r²SCAN+rVV10 force constants by finite differences in the DFT code (4 atoms): 239 s on 8 vCPUs (AMD EPYC).", "search for paths from an adatom's other sides with the learned potential PET-MAD and D3(BJ) (71 atoms): 1,511 s on 16 vCPUs (AMD EPYC).", "relaxations with a learned potential, and not DFT (71 atoms): 1 s on one shared H100.", "r²SCAN+rVV10 rough relaxation of a proposed saddle across its mode in the DFT code, with the learned potential PET-MAD choosing the steps (71 atoms): 241 s on 16 vCPUs (AMD EPYC 9755)."]}